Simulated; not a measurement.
{"formula": "Na2NiZr(P2O7)2", "space_group": "P1", "property": "relaxed structure and formation energy", "method": {"name": "r²SCAN+U (U = 2.4 eV on Ni)", "program": "dft", "known_error": "On oxides and halides with a U in our tests, it missed measured formation enthalpies by 0.03 eV per atom and volumes by 1% on average. Its competing phases and elements may have used any of our builds. Put on one zero, their energies agreed within 0.13 meV per atom in nine of ten, but about one magnetic run in fifty ended in another state."}, "notes": ["A learned potential took the relaxation's first steps, and DFT finished it. No distortion of lower symmetry was looked for, except any that an order of spins or orbitals brings, so the crystal may be unstable against one.", "The hull is built from a list of measured and predicted phases of these elements, in the same method. Most of those were relaxed by a learned potential and then loosely by DFT, which in a few left the potential's cell as it was.", "The energies of the metals with a U, and of O₂, F₂ and Cl₂, each have a shift that is fitted to measured formation enthalpies.", "A label such as Na1 counts that element's sites, in the structure's order.", "Our list of phases has no other structure of this formula, so none was compared.", "Its gap is called direct or indirect in the zone of the magnetic cell, which is twice as large as the crystal's primitive cell and folds its bands.", "In our tests on oxides of divalent Mn or Ni, the gap in r²SCAN with a U was mostly too narrow, by up to 1.8 eV.", "r²SCAN+U can choose the wrong magnetic order, or give one to a crystal that really has none."], "values": {"formation_energy_eV_per_atom": -2.601, "energy_above_hull_meV_per_atom": 23, "band_gap_eV": 4.34, "gap_is_direct": false, "least_direct_gap_eV": 4.35, "density_g_per_cm3": 3.42, "volume_Å3_per_atom": 12.01, "magnetic_order": "antiferromagnetic", "kind_of_order_is_decided_in_this_method": true, "net_moment_μB_per_formula_unit": 0.0, "dimensions_of_bonding": 3, "is_polar": true, "nearest_neighbours_Å": {"P–O": 1.47, "Ni–O": 2.02, "Zr–O": 2.04, "Na–O": 2.19}, "neighbours": {"Na1": "7 O (3 at 2.19 to 2.30 and 4 at 2.68 to 3.16 Å) [2 more O at 3.41 to 3.48 Å]", "Na2": "6 O at 2.25 to 2.73 Å [1 more O at 3.07 Å]", "Ni": "6 O at 2.02 to 2.30 Å [NiO₆ octahedron, uneven bonds, angles 76 to 97°]", "Zr": "6 O at 2.04 to 2.16 Å [ZrO₆ octahedron, angles 81 to 99°]", "P1, P2, P3 and P4": "4 O at 1.47 to 1.61 Å", "O1 and O4": "1 P at 1.47 to 1.48 Å and 2 Na at 2.19 to 2.30 Å", "O2 and O10": "1 P at 1.55 to 1.56 Å, 1 Zr at 2.06 to 2.08 Å (P–O–Zr 137 to 139°) and 1 Na at 2.61 to 2.70 Å", "O3, O8 and O9": "1 P at 1.51 Å, 1 Ni at 2.02 to 2.08 Å and 1 Na at 2.28 to 2.55 Å", "O5 and O14": "2 P at 1.58 to 1.61 Å (140 to 141° apart)", "O6": "1 P at 1.50 Å, 1 Ni at 2.05 Å (P–O–Ni 143°) and 1 Na at 2.68 Å", "O7 and O12": "1 P at 1.56 to 1.58 Å, 1 Zr at 2.15 to 2.16 Å, 1 Ni at 2.22 to 2.30 Å and 1 Na at 2.73 to 2.99 Å", "O11": "1 P at 1.53 Å, 1 Zr at 2.10 Å (P–O–Zr 138°) and 2 Na at 3.16 and 3.20 Å", "O13": "1 P at 1.53 Å and 1 Zr at 2.04 Å (P–O–Zr 145°)"}, "shortest_distances_of_other_pairs_Å": {"Na–P": 3.09, "Na–Na": 3.32, "Ni–Zr": 3.41, "Na–Ni": 3.49, "Na–Zr": 3.91}, "lowest_mixture_of_other_formulas": [{"formula": "NaZr2(PO4)3", "space_group": "R-3c", "share_of_atoms": 0.409, "formation_energy_eV_per_atom": -3.045, "structure_is_from": "the Materials Project"}, {"formula": "NaNiP3O9", "space_group": "Pcca", "share_of_atoms": 0.239, "formation_energy_eV_per_atom": -2.328, "structure_is_from": "the Materials Project"}, {"formula": "Na4Ni5(PO4)2(P2O7)2", "space_group": "P2_1/c", "share_of_atoms": 0.21, "formation_energy_eV_per_atom": -2.227, "structure_is_from": "the Materials Project"}, {"formula": "NaPO3", "space_group": "P-1", "share_of_atoms": 0.142, "formation_energy_eV_per_atom": -2.496, "structure_is_from": "the Materials Project"}], "energy_above_that_mixture_meV_per_atom": 23}, "structure": {"cell": {"a": 6.503, "b": 6.531, "c": 6.903, "alpha": 65.69, "beta": 85.26, "gamma": 81.44}, "sites": [["Na", "1a", 0, 0, 0], ["Na", "1a", 0.2907, 0.3927, 0.6876], ["Ni", "1a", 0.447, 0.6138, 0.0499], ["Zr", "1a", 0.7607, 0.7858, 0.6059], ["P", "1a", 0.242, 0.9383, 0.5735], ["P", "1a", 0.4827, 0.0662, 0.157], ["P", "1a", 0.717, 0.353, 0.4628], ["P", "1a", 0.9728, 0.4944, 0.0592], ["O", "1a", 0.0494, 0.3419, 0.9518], ["O", "1a", 0.077, 0.7949, 0.5624], ["O", "1a", 0.129, 0.6294, 0.0869], ["O", "1a", 0.1623, 0.0977, 0.6713], ["O", "1a", 0.309, 0.077, 0.3348], ["O", "1a", 0.4132, 0.9306, 0.0499], ["O", "1a", 0.4341, 0.7672, 0.6842], ["O", "1a", 0.5017, 0.3101, 0.0126], ["O", "1a", 0.5098, 0.4646, 0.3633], ["O", "1a", 0.6827, 0.9461, 0.2877], ["O", "1a", 0.7116, 0.1058, 0.6158], ["O", "1a", 0.7752, 0.6597, 0.946], ["O", "1a", 0.7942, 0.4839, 0.576], ["O", "1a", 0.8871, 0.3394, 0.2898]], "relaxed_in": "r²SCAN+U (U = 2.4 eV on Ni)", "before_relaxation": {"source": "a calculated one from the Alexandria database", "space_group": "P1", "cell": {"a": 6.591, "b": 6.604, "c": 7.022, "alpha": 65.85, "beta": 85.48, "gamma": 81.81}, "sites": [["Na", "1a", 0, 0, 0], ["Na", "1a", 0.2979, 0.3878, 0.7035], ["Ni", "1a", 0.4521, 0.6074, 0.0656], ["Zr", "1a", 0.7679, 0.785, 0.6163], ["P", "1a", 0.251, 0.9326, 0.5854], ["P", "1a", 0.4883, 0.0597, 0.1718], ["P", "1a", 0.7257, 0.3526, 0.4705], ["P", "1a", 0.9783, 0.4924, 0.0671], ["O", "1a", 0.0524, 0.3355, 0.966], ["O", "1a", 0.0845, 0.7886, 0.5794], ["O", "1a", 0.1345, 0.6303, 0.0904], ["O", "1a", 0.1758, 0.0946, 0.6795], ["O", "1a", 0.3132, 0.0655, 0.3468], ["O", "1a", 0.4251, 0.9239, 0.0628], ["O", "1a", 0.4425, 0.7641, 0.6941], ["O", "1a", 0.5029, 0.3036, 0.0289], ["O", "1a", 0.518, 0.4578, 0.3744], ["O", "1a", 0.6874, 0.9455, 0.3014], ["O", "1a", 0.7256, 0.106, 0.623], ["O", "1a", 0.7812, 0.6552, 0.9546], ["O", "1a", 0.7998, 0.4846, 0.5836], ["O", "1a", 0.8947, 0.3438, 0.2984]]}}, "notes_on_the_results": {"notes": ["Through its 7 O, Na1 shares edges with 1 Na, 1 Ni, 1 Zr and 1 P, and corners with 1 Ni, 1 Zr and 5 P. Through its 6 O, Na2 shares edges with 1 Na, 1 Ni and 1 P, and corners with 1 Ni, 2 Zr and 4 P. Through its 6 O, Ni shares edges with 2 Na and 1 Zr, and corners with 2 Na and 6 P. Through its 6 O, Zr shares edges with 1 Na and 1 Ni, and corners with 3 Na and 6 P. Through its 4 O, each P shares an edge with 0 to 1 Na, and corners with 2 to 3 Na, 1 to 2 Ni, 1 to 2 Zr and 1 P (P–O–P 140 to 141°).", "The formation energy is relative to bcc Na, Ni's fitted energy, ω-Zr (not its usual form), black P (measured enthalpies usually start from red P or else from white P, which lies higher) and O₂'s fitted energy.", "Occupations of the d shells' natural orbitals, out of 1 for each spin, with U = 2.4 eV on Ni: Ni, majority 1.00 × 4, 0.99 and minority 1.00 × 3, 0.12, 0.10."]}, "run_times": {"relaxation_and_ground_state": ["The learned potential PET-OMat, first guess at the structure, which DFT may not use (22 atoms): 18 s on 4 vCPUs (Intel Xeon).", "r²SCAN+U single point, 14 runs (spin-polarised): from 13 s (22 atoms, 48 k-points, light settings) to 82 s (22 atoms, 150 k-points) on 16 vCPUs, summing to 7.5 min.", "r²SCAN+U single point (22 atoms, 48 k-points, light settings): 30 s on 4 vCPUs (Intel Xeon).", "r²SCAN+U relaxation (22 atoms, 36 k-points, spin-polarised, 9 steps): 48 s on 16 vCPUs (Intel Xeon).", "r²SCAN+U single point with band energies, 2 runs (44 atoms, 75 k-points, spin-polarised): 2.3 min (bands at 40 k-points) and 4.3 min (bands at 94 k-points) on 16 vCPUs.", "Together these used 4.0 vCPU-hours."]}}